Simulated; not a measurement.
{"formula": "La8CoSn2", "space_group": "C2/m", "property": "magnetic ground state among collinear orders", "method": {"name": "r²SCAN", "program": "dft", "known_error": "On metals of V to Ni other than oxides and halides in our tests, it told rightly whether a magnet has a net moment or is an antiferromagnet in 82 of 96, made strong magnets' net moments 14% too large on average, and gave moments to 13 of 22 that have no magnetic order. Its competing phases and elements may have used any of our builds. Put on one zero, their energies agreed within 0.13 meV per atom in nine of ten, but about one magnetic run in fifty ended in another state."}, "notes": ["The moments are spins alone, and a site's is that within a sphere whose radius is about 0.4 of its atom's shortest bond.", "The values with spin–orbit coupling rest on a further run, with no atom moved and the spins started along c. All the others leave it out.", "r²SCAN puts the magnetic metals Cr, Fe and Co too low in energy beside many of their compounds, so one that has been made can seem unstable, most of all where that element is among its competing phases.", "Plain r²SCAN's moments in the antiferromagnetic metals that we tested were about right where the measured ones are large, but 1 to 2 μB too high where those are about 2 μB or less. Plain r²SCAN also gives moments, small or large, to many metals that have no magnetic order."], "caution": "Some of these results are doubtful; see the notes after them.", "values": {"magnetic_order": "antiferromagnetic", "kind_of_order_is_decided_in_this_method": true, "net_moment_μB_per_formula_unit": 0.0, "site_moments_μB": {"Co": [0.47, -0.47]}, "with_spin_orbit": {"sizes_of_spin_moments_μB": {"Co": 0.43}}, "without_it_on_the_same_k_points": {"sizes_of_spin_moments_μB": {"Co": 0.43}}, "list_of_orders": [{"order": "the ground state's order (spins opposed in all of the Co–Co pairs at 6.81 Å and none at 9.85 Å)", "energy_meV_per_magnetic_atom": -3.1}, {"order": "spins opposed in none of the Co–Co pairs at 6.81 Å and all at 9.85 Å", "energy_meV_per_magnetic_atom": -1.6}, {"order": "no moments", "energy_meV_per_magnetic_atom": -0.3}, {"order": "parallel spins", "energy_meV_per_magnetic_atom": 0}]}, "structure": {"cell": {"a": 18.872, "b": 5.618, "c": 6.808, "beta": 109.07}, "sites": [["La", "4i", 0.0839, 0, 0.7839], ["La", "4i", 0.145, 0, 0.3548], ["La", "4i", 0.2791, 0, 0.8205], ["La", "4i", 0.4975, 0, 0.7812], ["Co", "2a", 0, 0, 0], ["Sn", "4i", 0.3322, 0, 0.3517]], "relaxed_in": "r²SCAN", "starting_structure": "a calculated one from the Alexandria database"}, "ground_state": {"method": "r²SCAN", "program": "dft", "energy_above_hull_meV_per_atom": 42}, "notes_on_the_results": {"notes": ["By their coarse meshes of k-points, the list's energies can be several meV off.", "Spins are parallel out to 5.62 Å, and opposed in all of the Co–Co pairs at 6.81 Å and in all at 8.83 Å. The spins form alternating (001) layers, 6.4 Å apart. DFT often gives a metal weak moments that the real one lacks, so this one's may not be real.", "This is the lowest state found from seven collinear starts. The list's distances and energies, per Co, are from rougher runs with fewer k-points, on the structure relaxed from parallel spins. With the full k-points, and relaxed only where that promised a gain, this state lies 4.2 meV per Co below parallel spins. Relaxing this order promised next to no gain, so its structure is the one to which the parallel start relaxed. The list leaves out further states, from +0.2 up."]}}